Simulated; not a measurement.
{"formula": "SnV4O12", "space_group": "C2", "property": "band gap under pressure", "method": {"name": "r²SCAN, from cells of slightly less and more volume with the shape and atoms relaxed, at 0 K", "program": "dft", "known_error": "In our tests of r²SCAN on nine mostly stiff crystals without moments, the gap's dE/d ln V was on average 1.0 eV from the measured one and its dE/dP 7 meV per GPa, though a soft crystal's error per GPa can be many times that."}, "notes": ["The slopes leave out spin–orbit coupling, which can change them.", "The remaining notes are on the crystal's structure and ground state.", "In our tests on thirteen oxides of pentavalent V, the gap in r²SCAN was from 13% narrower than the measured one to 30% wider, and more often wider."], "caution": "Some of these results are doubtful; see the notes after them.", "values": {"gap_slope_with_pressure_meV_per_GPa": null, "gap_slope_with_log_volume_eV": null, "least_direct_gap_slope_with_log_volume_eV": 1.08, "hydrostatic_bulk_modulus_GPa": 44.0}, "structure": {"cell": {"a": 10.219, "b": 8.897, "c": 5.867, "beta": 110}, "sites": [["Sn", "2a", 0, -0.0071, 0], ["V", "4c", 0.1966, 0.3287, 0.9781], ["V", "4c", 0.209, 0.5084, 0.4951], ["O", "4c", 0.1163, -0.0001, 0.3557], ["O", "4c", 0.1297, 0.8295, 0.9466], ["O", "4c", 0.1349, 0.4262, 0.7041], ["O", "4c", 0.1332, 0.1519, 0.9425], ["O", "4c", 0.1496, 0.4215, 0.198], ["O", "4c", 0.1667, 0.6805, 0.4633]], "relaxed_in": "r²SCAN", "starting_structure": "a calculated one from the Materials Project"}, "ground_state": {"method": "r²SCAN", "program": "dft", "energy_above_hull_meV_per_atom": 37, "band_gap_eV": 3.05, "band_gap_with_spin_orbit_eV": 3.05, "magnetic_order": "none"}, "notes_on_the_results": {"notes": ["With 2% less and more volume (steps of 0.02 in ln V), and the shape and atoms relaxed, the pressure changes by +0.90 and −0.86 GPa, which is a bulk modulus of 44.0 GPa. Each 1% of volume changes a by 0.23%, b by 0.46% and c by 0.26%, and the angles too.", "The r²SCAN gap changes by −14 meV when squeezed and by +5 meV when stretched. Those make no single slope. The squeezed side alone gives a dE/d ln V of 0.72 eV and the stretched side 0.24, and neither counts as a result.", "The least direct gap changes by −25 meV when squeezed and by +18 meV when stretched, so its dE/d ln V is 1.08 eV and its dE/dP is −24.4 meV per GPa."]}, "run_times": {"this_property": ["r²SCAN relaxation in a fixed cell, 7 runs (17 atoms, 168 k-points): from 17 s (2 steps) to 43 s (7 steps) on 16 vCPUs (AMD EPYC), summing to 3.7 min.", "r²SCAN single point with band energies, 3 runs (17 atoms, 36 k-points, bands at 61 k-points): 9 to 11 s each on 16 vCPUs (AMD EPYC), summing to 30 s.", "Together these used 68 vCPU-minutes."]}}